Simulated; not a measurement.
{"material": "amorphous Ti₆₇Nb₂₇Ta₆ oxide", "nominal_atomic_percent": {"Nb": 8.53, "O": 68.4, "Ta": 1.9, "Ti": 21.17}, "how_its_cells_were_made": "The learned potential PET-MAD-S 1.6 cooled 6 melts of about 99 atoms (starting temperature 3200 to 3700 K) at 70 to 81 K/ps, with its pressure corrected to DFT's, to 45% of their starting temperature, and then to 300 K in a few ps. VASP, in r²SCAN+rVV10 without spin, then relaxed each glass's atoms and volume at 0 K. Springs kept the hot anions from pairing. So fast a quench leaves more disorder than a real glass has, and the composition may really crystallise or unmix.", "cell": "Number 4 of 6. One cell's values scatter about the glass's.", "atoms_in_the_cell": {"Nb": 8, "O": 67, "Ta": 2, "Ti": 21}, "structure": {"method": "A learned potential's quench, last relaxed in r²SCAN+rVV10 by our DFT code.", "cubic_cell_side_angstrom": 10.812, "positions_angstrom": {"Nb": [[7.66, 6.06, 0.45], [8.46, 0.48, 1.17], [7.07, 5.08, 7.92], [2.12, 6.66, 10.37], [8.02, 0.33, 6.14], [5.07, 8.22, 10.0], [5.15, 4.56, 5.22], [0.35, 1.31, 10.37]], "O": [[2.65, 7.1, 1.41], [9.32, 1.43, 7.29], [0.47, 7.9, 9.25], [4.76, 1.22, 6.34], [8.68, 3.84, 7.83], [4.39, 2.82, 0.57], [9.48, 10.76, 5.09], [9.3, 7.16, 0.72], [5.26, 6.17, 4.1], [2.94, 10.3, 7.69], [2.51, 9.57, 2.33], [0.43, 2.5, 8.66], [8.89, 4.62, 0.51], [8.94, 6.54, 4.94], [0.13, 6.47, 2.86], [7.44, 6.44, 2.33], [6.67, 6.34, 6.48], [4.79, 9.06, 5.77], [7.07, 4.53, 4.49], [0.56, 5.83, 0.05], [9.12, 9.91, 10.74], [9.15, 1.7, 10.17], [7.88, 6.07, 9.23], [0.75, 1.48, 5.77], [6.64, 7.78, 10.8], [5.05, 8.29, 2.55], [4.23, 6.55, 10.36], [6.9, 8.19, 4.54], [10.64, 0.77, 1.2], [7.61, 9.42, 6.86], [7.57, 2.08, 5.2], [9.88, 3.73, 5.3], [1.4, 3.98, 7.09], [6.07, 4.99, 0.49], [0.89, 4.01, 1.85], [4.88, 0.29, 3.17], [5.91, 3.68, 6.75], [2.5, 10.69, 4.78], [5.53, 8.35, 8.22], [3.72, 3.24, 8.61], [3.66, 5.33, 6.07], [4.56, 3.02, 4.47], [2.67, 7.38, 3.93], [6.66, 10.73, 4.76], [3.55, 4.87, 2.5], [6.6, 2.54, 2.94], [2.1, 5.63, 8.67], [9.34, 4.49, 3.03], [2.29, 7.7, 7.13], [6.97, 1.17, 7.77], [2.55, 2.12, 2.94], [7.61, 9.98, 2.25], [6.55, 3.22, 9.15], [0.77, 8.7, 0.98], [2.84, 8.49, 9.8], [2.86, 4.67, 10.68], [4.8, 1.02, 9.27], [5.37, 5.36, 8.63], [1.71, 2.57, 10.69], [1.27, 10.54, 9.88], [8.88, 1.72, 2.59], [0.38, 9.66, 6.92], [0.81, 5.97, 5.51], [0.46, 9.11, 3.99], [6.77, 1.01, 0.5], [3.08, 0.65, 0.97], [4.57, 9.8, 0.17]], "Ta": [[2.71, 3.49, 1.62], [10.71, 2.77, 6.71]], "Ti": [[8.17, 2.31, 8.71], [2.03, 3.69, 8.99], [3.75, 10.49, 6.16], [0.48, 10.41, 5.32], [4.77, 4.54, 10.16], [7.28, 6.37, 4.08], [5.89, 1.66, 4.25], [2.52, 9.78, 0.45], [10.24, 5.5, 4.45], [5.3, 2.14, 7.89], [3.94, 6.8, 2.85], [2.09, 5.88, 6.74], [6.23, 9.43, 3.34], [8.28, 3.07, 3.69], [10.19, 8.45, 10.67], [4.91, 1.03, 0.2], [6.27, 8.25, 6.48], [1.28, 8.01, 2.85], [3.07, 0.38, 3.01], [1.62, 8.99, 8.12], [10.38, 5.2, 1.49]]}}, "density": {"method": "The volume that VASP's r²SCAN+rVV10 gave after the learned potential's quench.", "known_error": "It was 4% from the measured density (root mean square) in 45 oxide glasses and dense films.", "g_per_cm3": 4.18}, "thermal_conductivity": {"method": "Calculated by the harmonic theory of Allen and Feldman, in r²SCAN+rVV10 without spin, by our plane-wave PAW DFT code. That relaxed the cell's atoms again at its volume, to 0.003 eV/Å, and found its force constants by perturbation theory, at 500 eV and Γ. They were interpolated to 4×4×4 wavevectors, with the long-ranged forces of the Born charges. A mode's diffusivity sums its couplings to the others by the heat flux, and we gave that sum's delta function a Gaussian's standard deviation of 1.2 meV, which is four spacings of the lower half of the modes. The modes have Bose–Einstein statistics, and the structure is frozen at every temperature. Anharmonicity, the long free paths of sound waves, any electrons' heat and a film's interfaces are left out.", "known_error": "It usually reads low, and it failed its check on films. For about 55 bulk oxide glasses at room temperature, it gave a median 0.8 of the measured value, and 0.65 to 1.1 for eight in ten. About a quarter of those were measured as diffusivities, which we multiplied by our own heat capacities. For 19 oxide and nitride films the median was 0.8 too, but that range was 0.5 to 1.6, and it predicted the changes between one laboratory's films no better than assuming none. In–Zn and In–Ga–Zn oxides read 0.45 to 0.75, and no oxide of Hf or Zr could be checked. Other temperatures are nearly unchecked, and the cold values can be much lower still, as Si₃N₄'s was at 100 K.", "at_300_k_w_per_m_k": 0.942, "along_x_y_and_z_at_300_k_w_per_m_k": [0.971, 0.965, 0.89], "by_temperature_w_per_m_k": {"100 K": 0.449, "150 K": 0.635, "200 K": 0.771, "250 K": 0.87, "300 K": 0.942, "400 K": 1.04, "500 K": 1.09, "600 K": 1.12}}, "dielectric_response": {"method": "Perturbation theory in r²SCAN+rVV10 by our DFT code, on a shifted 2×2×2 mesh, with the ions' part from the harmonic modes at Γ. One soft mode can dominate that part in a cell.", "known_error": "These weren't themselves checked against measurements. In 356 oxide cells both constants were a median 2% above those of a method in VASP, whose static constant erred by about 25% against measured oxides. That one was 1.6 to 1.8 times too high for five of nine films with much La or Zr, and only 0.4 to 0.6 of the four highest measured constants, those of Nb₂O₅, SrTa₂O₆, LaLuO₃ and a bismuth borate.", "electronic_dielectric_constant": 4.99, "static_dielectric_constant": 26.9, "mean_born_charges_e": {"Nb": 6.45, "O": -2.61, "Ta": 6.47, "Ti": 5.26}}, "run_times": ["r²SCAN+rVV10 relaxation, perturbation theory with a field and Allen–Feldman sums in our DFT code (98 atoms): 602 s on 16 vCPUs (AMD EPYC)."]}